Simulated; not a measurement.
{"material": "amorphous SiO₂/largely crystalline HfO₂ with an oxide layer of 50% Ca and 50% Dy", "family": "dipole layers between amorphous silica and largely crystalline hafnia", "design": {"dopant": "Ca", "codopant": "Dy", "share": 50}, "added_cations_1e14_per_cm2": {"Ca": 3.63, "Dy": 3.63}, "method": "Learned potentials made this structure. NEP89 quenched the two films, and PET-MAD relaxed them, and then, with every mass set to 25 u, melted the middle of the stack at 5000 K, held it at 3200 K for 4.5 ps, cooled it to 1400 K in 9 ps and then to 100 K, and relaxed it. r²SCAN in our DFT code at 500 eV (PAW, Γ point, dipole correction) then relaxed it for up to 12 steps, towards 0.12 eV/Å. Atoms tagged 0 stayed where the potentials put them, and those tagged 2 moved as one body. The undoped stacks' and crystalline oxides' values were calculated beforehand in our DFT code, with the same PAW files. A threshold shift is the vacuum step of a blank, which is the same stack with a layer of HfO₂, less this stack's. The learned potential is poor for open 4f shells, so it melted Y in place of Dy, and only the DFT relaxation tells the two apart. There Dy is trivalent, with its 4f electrons held in the core, so their levels are left out of the gap.", "check_against_measurements": "This method missed its check: for six elements, differences between mean shifts were 0.32 V off, where 0.25 was allowed and predicting no change gives 0.44. That supports a large change's direction, and not its size. The other quantities are unchecked. No measured shift was compared for Ca. Measured with Dy alone, in other stacks: about −0.25 V from a 1 nm cap, of which an unknown share reached the interface (Van Elshocht et al., Journal of Vacuum Science and Technology B 27, 209, 2009).", "limits": "There is no silicon channel, gate metal or fixed charge, and the layer was put at the interface by hand. The potentials have no explicit long-range electrostatics. PET-MAD's energies favour large dipoles more than r²SCAN's do, so it probably exaggerates differences between layers. The slab's free faces can set its gap. The melt's height is fixed by an assumed volume for each oxide, which the added thickness mostly repeats.", "note": "This is one small glass. Its step scatters from glass to glass by 0.6 to 1.2 V, depending on the layer, so only the mean of many is a prediction. A state's shares are as our DFT code divides it among the atoms, and another division would give other shares.", "caution": "Some of these results are doubtful; see the notes after them.", "zero_of_the_shifts": "The blank only adds HfO₂ to HfO₂, which should shift nothing, yet its vacuum step lies 0.26 ± 0.05 V from that of the stack with no layer, for an unknown cause. So the zero of these shifts is unsure by about that much, and those from the blank were mostly more negative than the measured ones.", "threshold_shift_of_all_cells_V": {"mean": -0.68, "standard_error": 0.082, "cells": 128, "mean_from_the_stack_with_no_layer": -0.415}, "r2SCAN": {"vacuum_step_hafnia_less_silica_eV": -1.527, "slab_gap_eV": 3.814, "highest_filled_state_shares": {"Si": 0.0, "O": 0.94, "Hf": 0.06, "Dy": 0.0, "Ca": 0.0}, "lowest_empty_state_shares": {"Si": 0.0, "O": 0.4, "Hf": 0.6, "Dy": 0.0, "Ca": 0.0}, "threshold_shift_V": -0.074, "largest_force_left_eV_per_angstrom": 0.206, "dopants": {"Ca": {"effective_coordination_number": 4.63, "oxygen_bond_angstrom": 2.345, "share_of_its_oxygens_on_Si": 0.56, "share_of_its_oxygens_on_Hf": 0.61}, "Dy": {"effective_coordination_number": 5.42, "oxygen_bond_angstrom": 2.247, "share_of_its_oxygens_on_Si": 0.6, "share_of_its_oxygens_on_Hf": 0.5}}, "Si_O_Si_bridges": 40, "oxygens_on_one_Si": 16, "O_O_bonds": 0}, "structure_from_the_learned_potentials": {"cell_angstrom": [10.5, 10.5, 29.0], "elements": "Si Si Si Si O Si O O O O O O O O Si O Si O O O O Si Si O Si O Si Si O Si O Si O O Si O O Si Si O Si O O O Si O Si O O O O O O O O Si O O O Si O O O O O O Si O O O Si O O O O Hf Hf Hf O O Hf O Hf O Hf O O Hf O O Hf Hf O O Hf Hf O O Hf Hf O O O O Hf O O Hf O Hf O O Hf O O O O O O O Hf O O O O Hf Hf O O O O O Hf Hf O O O O O O O O Hf Hf O Dy Ca O Dy O O Ca O O Dy O Ca O O Ca Dy O", "tags": "101101010100101010011001100100000010100100011100110111110010110101011110122222222111122111122121111111221112212121212212111211212211122212122222111111111111111111", "positions_angstrom": [[5.735, 9.863, 11.812], [0.029, 0.477, 6.302], [2.441, 1.577, 13.032], [2.037, 2.215, 10.084], [0.359, 4.674, 5.663], [9.994, 3.668, 10.847], [9.82, 3.483, 7.685], [9.28, 10.46, 12.49], [0.684, 6.24, 7.873], [4.989, 9.795, 13.182], [0.181, 1.954, 5.651], [3.672, 9.9, 7.955], [0.079, 7.37, 10.216], [10.15, 7.222, 5.674], [4.525, 3.813, 9.62], [7.643, 7.976, 5.752], [10.362, 6.071, 9.237], [6.54, 6.491, 7.55], [8.519, 3.264, 5.382], [4.72, 9.959, 10.538], [5.134, 4.649, 13.155], [5.299, 6.483, 8.562], [2.772, 0.63, 7.353], [3.928, 1.916, 13.527], [8.095, 10.198, 11.447], [7.267, 3.893, 7.605], [9.726, 9.904, 8.823], [4.318, 5.432, 14.262], [4.418, 3.445, 8.054], [9.18, 8.419, 6.179], [9.658, 9.838, 5.503], [4.358, 3.107, 6.483], [4.987, 6.878, 5.471], [2.139, 1.494, 8.581], [1.949, 3.749, 14.935], [1.559, 10.446, 6.511], [7.115, 8.846, 11.695], [0.732, 6.16, 6.243], [6.57, 6.749, 5.962], [5.188, 7.983, 9.132], [3.713, 6.039, 6.134], [9.44, 8.628, 7.798], [3.912, 6.239, 7.738], [5.447, 2.882, 10.488], [4.029, 9.085, 9.348], [4.858, 5.308, 15.81], [8.556, 4.02, 8.56], [9.779, 0.637, 7.747], [1.446, 2.78, 13.67], [2.7, 5.044, 14.306], [2.232, 6.563, 5.741], [0.482, 2.423, 10.541], [5.209, 5.337, 9.704], [6.788, 0.685, 11.692], [8.612, 3.306, 9.999], [1.198, 8.554, 10.537], [7.074, 5.351, 5.312], [8.817, 5.601, 8.882], [7.302, 2.649, 14.101], [9.993, 3.36, 6.074], [0.368, 4.872, 10.173], [1.947, 0.235, 13.828], [3.708, 4.437, 5.786], [0.593, 9.79, 9.668], [3.584, 1.677, 6.394], [0.576, 4.216, 15.77], [7.146, 3.866, 5.98], [2.942, 3.574, 10.082], [2.695, 8.34, 9.942], [8.551, 10.158, 9.899], [7.036, 2.246, 15.677], [5.812, 2.971, 5.75], [2.009, 3.139, 18.746], [0.737, 6.572, 23.636], [7.74, 6.572, 23.628], [4.24, 10.453, 22.158], [5.989, 2.618, 23.258], [7.739, 10.455, 22.16], [5.989, 4.088, 21.866], [9.491, 6.617, 21.673], [9.488, 2.617, 23.265], [4.496, 7.041, 14.074], [4.056, 9.366, 18.184], [7.752, 0.032, 20.095], [0.119, 9.568, 13.67], [5.99, 6.616, 21.673], [9.49, 4.089, 21.874], [2.626, 1.47, 19.526], [2.31, 8.431, 18.84], [4.212, 5.554, 20.035], [7.658, 10.095, 17.285], [7.74, 5.203, 22.155], [7.735, 3.765, 23.686], [9.888, 3.038, 18.692], [0.74, 5.205, 22.161], [7.946, 3.821, 18.39], [4.496, 2.432, 19.114], [0.747, 0.451, 19.896], [0.712, 4.39, 17.912], [0.777, 9.577, 17.728], [9.559, 0.072, 17.92], [7.624, 2.749, 20.129], [2.486, 1.369, 21.676], [2.488, 9.341, 21.874], [9.26, 1.331, 19.576], [2.559, 0.332, 17.787], [9.777, 7.878, 13.746], [0.737, 10.455, 22.161], [5.991, 1.366, 21.675], [6.105, 6.412, 19.509], [2.485, 6.62, 21.677], [1.309, 8.792, 12.133], [4.239, 5.204, 22.157], [7.55, 1.672, 18.103], [4.241, 6.57, 23.631], [9.347, 5.441, 17.882], [9.488, 9.34, 21.869], [4.24, 3.763, 23.684], [7.589, 7.75, 19.188], [5.99, 9.338, 21.869], [6.122, 1.343, 19.576], [4.092, 9.142, 16.171], [0.492, 9.332, 15.761], [0.739, 1.323, 23.636], [7.476, 8.365, 16.329], [9.295, 6.778, 19.468], [2.489, 2.617, 23.261], [0.749, 5.632, 19.858], [7.738, 9.014, 23.686], [0.736, 9.015, 23.687], [10.293, 7.918, 18.17], [4.843, 7.494, 18.29], [2.552, 6.544, 19.447], [2.488, 7.868, 23.262], [4.24, 9.012, 23.685], [0.739, 3.766, 23.688], [6.216, 4.927, 18.155], [7.739, 1.323, 23.635], [4.179, 0.035, 20.029], [4.238, 1.321, 23.63], [2.489, 4.09, 21.872], [9.488, 1.368, 21.679], [5.99, 7.866, 23.258], [9.488, 7.867, 23.259], [8.343, 5.742, 14.541], [5.714, 2.705, 12.566], [9.375, 7.191, 15.901], [7.859, 5.345, 20.054], [5.53, 7.416, 16.018], [5.534, 2.426, 16.234], [8.092, 3.324, 16.362], [3.927, 0.974, 15.612], [2.826, 2.96, 16.017], [9.495, 4.185, 12.279], [4.226, 3.959, 17.469], [2.492, 1.344, 11.412], [3.223, 8.735, 13.725], [7.479, 0.662, 15.67], [2.408, 5.558, 17.742], [8.46, 6.578, 12.568], [9.149, 3.878, 14.439], [5.833, 10.319, 18.085]]}, "structure_after_r2SCAN": {"cell_angstrom": [10.5, 10.5, 29.0], "elements": "Si Si Si Si O Si O O O O O O O O Si O Si O O O O Si Si O Si O Si Si O Si O Si O O Si O O Si Si O Si O O O Si O Si O O O O O O O O Si O O O Si O O O O O O Si O O O Si O O O O Hf Hf Hf O O Hf O Hf O Hf O O Hf O O Hf Hf O O Hf Hf O O Hf Hf O O O O Hf O O Hf O Hf O O Hf O O O O O O O Hf O O O O Hf Hf O O O O O Hf Hf O O O O O O O O Hf Hf O Dy Ca O Dy O O Ca O O Dy O Ca O O Ca Dy O", "tags": "101101010100101010011001100100000010100100011100110111110010110101011110122222222111122111122121111111221112212121212212111211212211122212122222111111111111111111", "positions_angstrom": [[5.722, 9.599, 11.809], [0.029, 0.477, 6.302], [2.487, 1.309, 12.897], [2.102, 2.145, 10.094], [0.359, 4.674, 5.663], [10.066, 3.655, 10.791], [9.82, 3.483, 7.685], [9.334, 10.027, 12.451], [0.684, 6.24, 7.873], [4.947, 9.514, 13.163], [0.181, 1.954, 5.651], [3.672, 9.9, 7.955], [0.062, 7.338, 10.186], [10.15, 7.222, 5.674], [4.626, 3.76, 9.611], [7.643, 7.976, 5.752], [10.366, 6.045, 9.217], [6.54, 6.491, 7.55], [8.519, 3.264, 5.382], [4.706, 9.86, 10.558], [5.219, 4.368, 12.678], [5.299, 6.483, 8.562], [2.772, 0.63, 7.353], [3.965, 1.718, 13.378], [8.11, 9.925, 11.439], [7.267, 3.893, 7.605], [9.726, 9.904, 8.823], [4.532, 5.054, 13.913], [4.418, 3.445, 8.054], [9.18, 8.419, 6.179], [9.658, 9.838, 5.503], [4.358, 3.107, 6.483], [4.987, 6.878, 5.471], [2.139, 1.494, 8.581], [1.988, 3.588, 14.584], [1.559, 10.446, 6.511], [7.1, 8.573, 11.632], [0.732, 6.16, 6.243], [6.57, 6.749, 5.962], [5.217, 7.983, 9.11], [3.713, 6.039, 6.134], [9.44, 8.628, 7.798], [3.912, 6.239, 7.738], [5.652, 2.765, 10.266], [4.028, 9.05, 9.314], [5.123, 4.69, 15.392], [8.556, 4.02, 8.56], [9.779, 0.637, 7.747], [1.502, 2.561, 13.393], [2.89, 4.796, 13.977], [2.232, 6.563, 5.741], [0.564, 2.407, 10.587], [5.228, 5.32, 9.694], [6.81, 0.394, 11.731], [8.677, 3.27, 9.975], [1.233, 8.474, 10.445], [7.074, 5.351, 5.312], [8.817, 5.601, 8.882], [7.428, 2.41, 13.748], [9.993, 3.36, 6.074], [0.44, 4.823, 10.072], [2.031, 0.001, 13.754], [3.708, 4.437, 5.786], [0.593, 9.761, 9.674], [3.584, 1.677, 6.394], [0.635, 4.201, 15.308], [7.146, 3.866, 5.98], [3.086, 3.447, 10.194], [2.687, 8.243, 9.776], [8.526, 10.062, 9.887], [7.223, 1.803, 15.259], [5.812, 2.971, 5.75], [2.486, 2.575, 18.488], [1.193, 5.884, 23.235], [8.196, 5.884, 23.228], [4.696, 9.765, 21.758], [6.445, 1.93, 22.858], [8.195, 9.767, 21.759], [6.445, 3.4, 21.466], [9.947, 5.929, 21.273], [9.944, 1.929, 22.865], [4.878, 6.642, 13.841], [4.57, 8.721, 17.758], [8.216, -0.595, 19.691], [0.297, 9.175, 13.554], [6.446, 5.928, 21.272], [9.946, 3.4, 21.474], [3.135, 0.874, 19.147], [2.836, 7.84, 18.504], [4.627, 4.927, 19.596], [8.079, 9.698, 16.775], [8.196, 4.515, 21.755], [8.191, 3.077, 23.286], [10.335, 2.373, 18.155], [1.196, 4.517, 21.761], [8.397, 3.227, 18.046], [4.961, 1.831, 18.724], [1.198, -0.228, 19.46], [1.214, 3.721, 17.445], [1.256, 9.012, 17.507], [9.99, -0.511, 17.473], [8.125, 2.096, 19.765], [2.942, 0.681, 21.276], [2.944, 8.653, 21.474], [9.704, 0.71, 19.171], [3.03, -0.225, 17.414], [10.0, 7.447, 13.57], [1.193, 9.767, 21.761], [6.447, 0.677, 21.275], [6.551, 5.785, 19.114], [2.941, 5.931, 21.277], [1.476, 8.582, 12.036], [4.695, 4.516, 21.757], [7.966, 1.122, 17.707], [4.697, 5.882, 23.231], [9.792, 4.834, 17.523], [9.944, 8.652, 21.469], [4.696, 3.075, 23.284], [8.064, 7.068, 18.865], [6.446, 8.649, 21.468], [6.563, 0.705, 19.192], [4.498, 8.596, 15.816], [1.024, 8.669, 15.503], [1.195, 0.635, 23.236], [8.018, 7.919, 16.0], [9.756, 6.11, 19.123], [2.945, 1.929, 22.861], [1.186, 4.942, 19.501], [8.194, 8.326, 23.286], [1.192, 8.327, 23.286], [10.816, 7.329, 17.957], [5.42, 6.893, 17.834], [2.934, 5.938, 19.097], [2.944, 7.18, 22.862], [4.696, 8.324, 23.285], [1.195, 3.077, 23.288], [6.637, 4.332, 17.731], [8.195, 0.634, 23.235], [4.672, -0.583, 19.644], [4.694, 0.633, 23.23], [2.945, 3.402, 21.472], [9.944, 0.68, 21.279], [6.446, 7.178, 22.858], [9.944, 7.178, 22.859], [8.051, 5.626, 14.476], [5.754, 2.384, 12.325], [9.906, 6.715, 15.732], [8.285, 4.664, 19.672], [6.236, 6.656, 15.611], [5.719, 1.868, 15.852], [8.267, 2.839, 16.013], [4.088, 0.423, 15.261], [2.626, 2.802, 15.875], [9.536, 4.265, 12.175], [4.579, 3.454, 17.165], [2.52, 1.085, 11.28], [3.361, 8.178, 13.87], [7.786, 0.265, 15.16], [2.804, 5.04, 17.371], [8.378, 6.507, 12.442], [9.09, 3.826, 14.243], [6.305, 9.744, 17.685]]}, "notes_on_the_results": {"known_limit": "Where our DFT code holds a lanthanide's 4f shell in the core, it uses pslibrary's PAW files with an added f projector. That projector was set by agreement with VASP, so a repeat in VASP isn't wholly independent. "}, "run_times": ["melt and quench of 2 cells with the learned potential PET-MAD, 64 runs (162 atoms): 2,986 to 5,353 s each on 4 vCPUs (AMD EPYC, Intel Xeon).", "r²SCAN relaxation in our DFT code, 128 runs (162 atoms): 137 to 1,012 s each on 16 vCPUs (AMD EPYC, Intel Xeon).", "HSE06 single point in our DFT code, 4 runs (162 atoms): 480 to 729 s each on 16 vCPUs (AMD EPYC)."]}